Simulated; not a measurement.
{"formula": "RhAl6", "space_group": "Cmcm", "property": "optical response and colour of a metal", "method": {"name": "r²SCAN", "program": "dft", "known_error": "In our tests on 21 metals, its reflectance near 633 nm missed the measured one by 4 percentage points in the median, but by 19 to 28 in copper, TiN and AuAl₂, and in an earlier test by 38 in VN."}, "notes": ["The spectrum is that of independent particles, without local fields or spin–orbit coupling. The free electrons' damping isn't calculated, but taken as 0.1 eV. The transitions between bands are smeared by 0.1 eV, and their lifetimes, which would smooth peaks and dips, are left out.", "A reflectance is a flat surface's at normal incidence, and the colour is that of its mirror reflection in daylight. They and ε are means over polarisations. The film is free-standing and has that mean ε, and the sunlight is AM1.5G. The sphere is far smaller than the wavelength, and a value for a range is a mean over photon energy.", "The lowest plasmon is taken as the first energy at which ε₁ rises through zero with an ε₂ under 2, or under 5 if that zero is sharp. The strongest peak of energy loss can lie far higher. Over 8 eV ε₁ often grazes zero, so the plasmon can be many eV wide, and another zero could have counted. Its energy hasn't been tested against measurement."], "values": {"unscreened_plasma_energy_of_free_electrons_eV": 4.83, "least_unscreened_plasma_energy_over_polarisations_eV": 4.42, "polarisation_of_plasmon_and_onset": "along c", "lowest_plasmon_eV": 17.52, "interband_onset_eV": null, "reflectance_percent": {"450 nm": 70, "550 nm": 69, "633 nm": 69, "650 nm": 68}, "permittivity_at_633_nm": {"ε1": -9.8, "ε2": 39}, "interband_ε2": {"0.5 eV": 91, "0.75 eV": 70, "1 eV": 54, "1.25 eV": 53, "1.5 eV": 47, "2 eV": 39, "3 eV": 18, "5 eV": 7.4}, "plasmonic_quality_−ε1/ε2_at_633_nm": 0.25, "colour_CIELAB": {"L*": 87, "a*": 0, "b*": 0, "C*": 0}, "sunlight_absorbed_by_an_opaque_piece_percent": 30, "daylight_through_a_10_nm_film_percent": 11, "width_of_hyperbolic_range_eV": 0.0, "absorption_of_a_small_sphere_in_water_um2_per_um3": {"400 to 700 nm": 8.8, "700 to 1350 nm": 2.9}, "mean_interband_ε2_from_800_to_2500_nm": 61}, "structure": {"cell": {"a": 7.476, "b": 6.492, "c": 8.961}, "sites": [["Rh", "4c", 0, 0.0324, 0.25], ["Al", "8e", 0.1838, 0, 0], ["Al", "8f", 0, 0.3591, 0.1], ["Al", "8g", 0.1793, 0.6954, 0.25]], "relaxed_in": "r²SCAN", "starting_structure": "a calculated one from the Alexandria database"}, "ground_state": {"method": "r²SCAN", "program": "dft", "energy_above_hull_meV_per_atom": 55, "magnetic_order": "none"}, "notes_on_the_results": {"notes": ["The free electrons' plasma energy is 4.83 eV (4.4 along a, 4.4 along b and 5.6 along c). The plasmon is given for light polarised along c, where the crystal conducts best. With the transitions between bands, the lowest plasmon lies at 17.52 eV, where that polarisation's ε₁ rises through zero and ε₂, with the free electrons' part, is 0.29.", "For light polarised along c, the ε₂ of the transitions between bands is already over 1 at 0.3 eV, the lowest energy that is looked at, so no onset is given. A clear window, in which it stays under 1 just above the plasmon, is looked for only where the plasmon lies under 5 eV.", "At 633 nm, depending on the polarisation, it reflects 65% along a, 69% along b and 71% along c, a contrast of 6 points.", "The absorption of a small sphere of it in water has no strong, clear peak between 0.5 and 5 eV, but rises to 58 μm² per μm³ by 5 eV. The sphere's plasmon needs ε₁ near −3.5 and a small ε₂.", "From 0.93 eV to 1.70 eV, ε₁ is negative for one polarisation and positive for another. But to count as hyperbolic it has to be larger in size than ε₂ in both, and no such range is 0.05 eV wide. Within that stretch it comes nearest at 1.36 eV, where ε is 5.0 + 45i along a, −5.6 + 62i along b and −14 + 50i along c."]}, "run_times": {"this_property": ["r²SCAN single point with independent-particle optics (14 atoms, 288 k-points, 144-point k-mesh for the optics, 113 bands, k·p interpolation between the k-points): 2.8 min on 4 vCPUs (AMD EPYC)."]}}